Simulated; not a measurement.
{"film": "amorphous HfO₂", "guest": "Zr", "charge": "+4", "method": "Plane-wave PAW DFT in our DFT code, at Γ, in fixed periodic cells with one added atom of the guest. Many starts were proposed by a learned potential, and r²SCAN found every structure here, with a cutoff of 330 eV, coarse grids and a held total spin. Energies are single points at those structures, with a free spin and the program's search for lower electronic states, in r²SCAN, r²SCAN+rVV10 and PBEsol at 570 eV, and in HSE06 and DD-PBE0 at 510 eV. (The cutoffs are smooth, and the program's warnings quote their upper ends, 10% higher.) Another method may prefer another site, spin or path than r²SCAN's. DD-PBE0 is PBE0 with 1/ε∞ of exact exchange, here 0.23. A full shell with a wide gap was tested for a magnetic state only in r²SCAN. There is no spin–orbit coupling, and no thermal or zero-point term. A cell's highest filled and lowest empty Kohn–Sham levels are given where they lie at the guest, shifted for its images, which can put them outside the gap.", "cells": "The film is modelled by 6 periodic cells, with no surface, which were chosen from 12 for a low energy and a wide gap. First the learned potential PET-MAD-S 1.6 quenched them from the melt at a median rate of about 70 K/ps, with springs to keep hot anions from pairing. r²SCAN, in an earlier build of our DFT code, then aged each by keeping whichever of over 100 local disturbances lowered it, and r²SCAN+rVV10 relaxed it to zero stress. This record uses 4 of them.", "check_against_measurements": "This film and charge haven't been checked. In the method's main check, which it missed, singly charged ions' barriers in SiO₂ and As₂Se₃ were about a quarter too low. Six looser comparisons were from 56% too low to 31% too high, and four disputed or doubtful measurements were missed by factors of 2 to 9.", "known_errors": "Cells' barriers scatter by a median 21% of their mean. A missed chain leaves a barrier too high, and a missed site too low. Searched twice as hard from another seed, 11 barriers under 2.8 eV moved by a mean of 7% (37% at worst). Higher ones are usually too high: 11 moved by a mean of 12% (39% at worst), mostly downwards. The RPA, at r²SCAN's structures, differed from 113 full shells' barriers by a mean of 4%, and VASP's r²SCAN from 14 barriers by 1%. In cells four times as large, 9 barriers at charge +1 moved by a mean of 1.4%, and 3 other saddles weren't found again. Real films have rarer and deeper traps, and other defects, than a few small cells do.", "film_alone": {"atoms_in_a_cell": {"Hf": 36, "O": 72}, "density_g_per_cm3": 9.71, "r²SCAN_permittivity_at_Γ_as_a_median_of_three_cells": {"static": 19.0, "optical": 4.43}, "gap_at_Γ_eV": {"r²SCAN": 4.46, "r²SCAN+rVV10": 4.43, "PBEsol": 3.91, "HSE06": 5.57, "DD-PBE0": 6.14}}, "definitions": "A cell's barrier is the highest top on the lowest chain of hops found that takes the guest from its lowest site to a site at least 10 Å away, and counts from the lowest site. The search, in r²SCAN, pulled the guest from the low sites in many directions, ran elastic bands between some of them, converged the saddles that mattered, and relaxed to both sides of each. The other methods were run only at the first site and r²SCAN's one or two highest tops, so they can miss their own highest. It's that atom's own barrier, with no field and no other defect. The charge is the whole cell's, and the barrier has no correction for its images. The film's strain energy is that of its atoms as they stand, with the guest taken away, over the untouched film. Its lasting change compares the last site with the first, each emptied and relaxed. Two of the film's atoms count as bonded up to 0.33 Å over their covalent radii's sum, unless both are Si, Ge, B or P and they share two or more N, O or C neighbours. A bond is listed as broken or made only if their distance also changes by over 0.5 Å, and a metal's contacts with metals, Si or Ge aren't listed.", "this_charge's_mean_energy_over_the_stablest_at_mid-gap_eV": {"r²SCAN": 0.0, "HSE06": 0.0}, "mean_barrier_eV": {"r²SCAN": 5.68, "r²SCAN+rVV10": 5.68, "PBEsol": 5.21, "HSE06": 5.68, "DD-PBE0": 5.69}, "methods_spread_percent_of_r²SCAN's": 8, "methods_agree_on_the_cells'_order": true, "rates": {"about": "log₁₀ of the rate a second of such a move, from each method's mean barrier, with an assumed prefactor of 10¹³ a second, no field, and the film and the charge unchanged. An error of 0.2 eV is 1.5 powers of ten at 400 °C.", "100 °C": {"r²SCAN": -63.7, "r²SCAN+rVV10": -63.7, "PBEsol": -57.4, "HSE06": -63.7, "DD-PBE0": -63.8, "r²SCAN's_slowest_and_fastest_cells": [-86.1, -53.4]}, "400 °C": {"r²SCAN": -29.5, "r²SCAN+rVV10": -29.5, "PBEsol": -26.0, "HSE06": -29.5, "DD-PBE0": -29.6, "r²SCAN's_slowest_and_fastest_cells": [-42.0, -23.8]}}, "by_cell": {"cell 1": {"search": "27 paths that a learned potential proposed, 458 pulls and 23 bands met 364 sites and 109 converged saddles, in 30,409 force calls, of which the last 5,042 gained little or nothing. It had gone on from a lower site that was found after it first ended.", "barrier_eV": {"r²SCAN": 5.27, "r²SCAN+rVV10": 5.23, "PBEsol": 4.81, "HSE06": 5.41, "DD-PBE0": 5.37}, "r²SCAN": {"lowest_site": {"film's_bonds_changed": {"broken": {"Hf–O": 33}, "made": {"Hf–O": 34}}, "neighbours_Å": "O 2.04, O 2.06, O 2.06, O 2.07, O 2.08, O 2.24", "guest's_Bader_charge_e": 2.63, "cell's_moment_μB": 0, "film's_strain_energy_eV": 7.25, "atoms_within_3.6_Å_of_the_guest_xyz": "O -1.91 0.72 -0.10; O 0.33 1.43 -1.44; O 0.47 1.58 1.24; O 1.39 -0.98 -1.17; O 0.96 -1.23 1.38; O -1.18 -1.82 -0.57; Hf -3.00 -0.97 0.28; Hf -1.53 2.45 -1.43; Hf 1.96 0.38 -2.57; O -1.91 -1.79 1.94; Hf -0.42 -3.08 1.09; Hf 1.34 3.13 -0.07; O 2.74 1.86 -1.06; O 1.17 -3.31 -0.32; O -1.76 1.21 2.84; Hf 2.71 -2.22 0.66; Hf 1.93 -0.16 3.00"}, "highest_top": {"distance_from_the_lowest_site_Å": 10.2, "film's_bonds_changed_since_then": {"broken": {"Hf–O": 14}, "made": {"Hf–O": 19}}, "neighbours_Å": "O 1.92, O 2.00, O 2.01, O 2.03, O 2.43, O 2.91", "guest's_Bader_charge_e": 2.58, "cell's_moment_μB": 0, "film's_strain_energy_eV": 12.09, "atoms_within_3.6_Å_of_the_guest_xyz": "O 1.91 -0.09 0.14; O -1.71 -0.75 0.74; O -0.67 1.89 0.20; O 0.25 0.54 -1.95; O 0.45 -1.86 1.49; O -0.98 0.85 2.60; O -1.86 -1.62 -1.91; Hf -2.69 1.01 1.36; Hf 2.29 1.20 -1.95; Hf -1.18 2.29 -1.99; Hf -0.26 -0.88 3.13; O 1.55 -0.08 2.95; Hf 2.67 -1.26 1.70"}, "hops": [{"top_eV": 1.32, "top_is": "the highest point of a pull or a band, as no saddle converged", "neighbours_at_the_top_Å": "O 1.97, O 2.02, O 2.02, O 2.07, O 2.08", "next_site_eV": 0.03, "neighbours_there_Å": "O 2.02, O 2.05, O 2.08, O 2.09, O 2.14, O 2.25", "guest_moves_Å": 0.3, "film's_largest_move_Å": 1.1}, {"top_eV": 1.98, "neighbours_at_the_top_Å": "O 1.97, O 2.01, O 2.01, O 2.07, O 2.12", "next_site_eV": 0.78, "neighbours_there_Å": "O 1.96, O 2.06, O 2.08, O 2.12, O 2.24, O 2.28", "guest_moves_Å": 2.9, "film's_largest_move_Å": 1.4}, {"top_eV": 4.09, "neighbours_at_the_top_Å": "O 2.07, O 2.09, O 2.11, O 2.11, O 2.11, O 2.16, O 2.90", "next_site_eV": 2.25, "guest_moves_Å": 0.1, "film's_largest_move_Å": 2.3}, {"top_eV": 4.84, "top_is": "the highest point of a pull or a band, as no saddle converged", "neighbours_at_the_top_Å": "O 1.90, O 2.00, O 2.01, O 2.04, O 2.53", "next_site_eV": 2.79, "neighbours_there_Å": "O 1.94, O 2.04, O 2.05, O 2.07, O 2.23, O 2.34, O 2.69", "guest_moves_Å": 4.2, "film's_largest_move_Å": 2.3, "lesser_sites_passed": 4}, {"top_eV": 4.38, "neighbours_at_the_top_Å": "O 2.00, O 2.03, O 2.03, O 2.08, O 2.25, O 2.71", "next_site_eV": 2.95, "neighbours_there_Å": "O 2.00, O 2.08, O 2.11, O 2.13, O 2.21, O 2.38, O 2.49", "guest_moves_Å": 2.4, "film's_largest_move_Å": 2.0, "lesser_sites_passed": 1}, {"top_eV": 5.27, "neighbours_at_the_top_Å": "O 1.92, O 2.00, O 2.01, O 2.03, O 2.43, O 2.91", "next_site_eV": 4.49, "neighbours_there_Å": "O 1.98, O 2.02, O 2.08, O 2.13, O 2.18, O 2.25", "guest_moves_Å": 3.0, "film's_largest_move_Å": 0.9, "lesser_sites_passed": 1}], "film's_bonds_changed_at_the_end": {"broken": {"Hf–O": 14}, "made": {"Hf–O": 18}}, "lasting_change_in_the_film_eV": 3.13}}, "cell 2": {"search": "114 pulls and 10 bands met 116 sites and 5 converged saddles, in 7,963 force calls, of which the last 5,083 gained little or nothing.", "barrier_eV": {"r²SCAN+rVV10": 7.36, "PBEsol": 6.86, "HSE06": 7.42, "DD-PBE0": 7.42}, "r²SCAN": {"lowest_site": {"film's_bonds_changed": {"broken": {"Hf–O": 17}, "made": {"Hf–O": 18}}, "neighbours_Å": "O 2.03, O 2.13, O 2.18, O 2.19, O 2.25, O 2.25, O 2.30, O 2.52", "guest's_Bader_charge_e": 2.68, "cell's_moment_μB": 0, "lowest_empty_level": {"over_the_film's_valence_edge_eV": 3.36, "share_on_the_guest": 0.34}, "film's_strain_energy_eV": 7.84}, "highest_top": {"distance_from_the_lowest_site_Å": 9.2, "film's_bonds_changed_since_then": {"broken": {"Hf–O": 14}, "made": {"Hf–O": 15}}, "neighbours_Å": "O 1.94, O 1.98, O 2.00, O 2.11, O 2.17, O 2.30", "guest's_Bader_charge_e": 2.56, "cell's_moment_μB": 0, "film's_strain_energy_eV": 11.94, "atoms_within_3.6_Å_of_the_guest_xyz": "O 1.20 -0.18 -1.52; O -1.38 1.13 -0.86; O -0.54 0.69 1.80; O -0.86 -1.92 -0.13; O 1.78 0.92 0.84; O 1.20 -1.54 1.23; Hf 0.90 2.69 0.69; Hf 1.08 -0.26 2.87; O 0.72 2.81 -1.19; Hf 0.86 -3.05 -0.24; Hf 3.10 0.06 -0.77; Hf -2.22 -0.92 2.15; O -3.31 -1.04 0.21; O -0.43 0.21 -3.45; Hf -2.49 2.43 0.25; O -2.92 1.01 1.66; O 2.77 -2.08 -0.54"}, "hops": [{"top_eV": 5.78, "top_is": "the highest point of a pull or a band, as no saddle converged", "neighbours_at_the_top_Å": "O 1.93, O 1.97, O 2.06, O 2.12, O 2.45, O 2.46", "next_site_eV": 1.12, "neighbours_there_Å": "O 1.92, O 2.02, O 2.08, O 2.09, O 2.24, O 2.31, O 2.59", "guest_moves_Å": 5.5, "film's_largest_move_Å": 1.2, "lesser_sites_passed": 2}, {"top_is": "the highest point of a pull or a band, as no saddle converged", "neighbours_at_the_top_Å": "O 1.92, O 2.04, O 2.04, O 2.05, O 2.22, O 2.51, O 2.55, O 2.85", "next_site_eV": 1.04, "neighbours_there_Å": "O 1.98, O 2.01, O 2.08, O 2.18, O 2.25, O 2.32, O 2.34", "guest_moves_Å": 0.3, "film's_largest_move_Å": 1.0}, {"top_eV": 7.0, "top_is": "the highest point of a pull or a band, as no saddle converged", "neighbours_at_the_top_Å": "O 1.89, O 1.95, O 2.02, O 2.06, O 2.58, O 2.94", "next_site_eV": 2.82, "neighbours_there_Å": "O 1.99, O 2.07, O 2.07, O 2.10, O 2.12, O 2.19", "guest_moves_Å": 1.6, "film's_largest_move_Å": 1.5}, {"top_is": "the highest point of a pull or a band, as no saddle converged", "neighbours_at_the_top_Å": "O 1.94, O 1.98, O 2.00, O 2.11, O 2.17, O 2.30", "next_site_eV": 3.12, "neighbours_there_Å": "O 1.98, O 1.99, O 2.06, O 2.09, O 2.26, O 2.31, O 2.47", "guest_moves_Å": 1.6, "film's_largest_move_Å": 2.1}, {"top_eV": 3.95, "top_is": "the highest point of a pull or a band, as no saddle converged", "neighbours_at_the_top_Å": "O 2.01, O 2.02, O 2.11, O 2.13, O 2.29, O 2.35, O 2.48, O 2.80, O 2.92", "next_site_eV": 3.02, "neighbours_there_Å": "O 2.00, O 2.00, O 2.06, O 2.06, O 2.15, O 2.25", "guest_moves_Å": 0.5, "film's_largest_move_Å": 1.2}, {"top_eV": 4.39, "neighbours_at_the_top_Å": "O 2.02, O 2.04, O 2.05, O 2.07, O 2.17, O 2.46, O 2.65, O 2.97", "next_site_eV": 4.21, "neighbours_there_Å": "O 2.02, O 2.05, O 2.07, O 2.10, O 2.16, O 2.24, O 2.53", "guest_moves_Å": 2.2, "film's_largest_move_Å": 1.7}], "film's_bonds_changed_at_the_end": {"broken": {"Hf–O": 29}, "made": {"Hf–O": 26}}, "lasting_change_in_the_film_eV": 0.97}}, "cell 3": {"search": "22 paths that a learned potential proposed, 433 pulls and 19 bands met 369 sites and 94 converged saddles, in 28,932 force calls, of which the last 2,031 gained little or nothing. It had gone on from a lower site that was found after it first ended.", "barrier_eV": {"r²SCAN": 5.2, "r²SCAN+rVV10": 5.2, "PBEsol": 4.73, "HSE06": 5.18, "DD-PBE0": 5.2}, "r²SCAN": {"lowest_site": {"film's_bonds_changed": {"broken": {"Hf–O": 26}, "made": {"Hf–O": 21}}, "neighbours_Å": "O 2.05, O 2.05, O 2.15, O 2.20, O 2.23, O 2.24, O 2.39", "guest's_Bader_charge_e": 2.69, "cell's_moment_μB": 0, "film's_strain_energy_eV": 8.54, "atoms_within_3.6_Å_of_the_guest_xyz": "O 0.86 0.73 -1.71; O 1.41 -1.38 0.57; O 0.01 2.11 0.39; O -0.57 -1.63 -1.37; O -1.82 0.72 -1.08; O 0.12 -0.01 2.24; O -1.86 -1.16 0.95; Hf -2.57 -1.30 -1.02; Hf 0.07 2.63 -1.80; Hf 0.95 -1.94 2.52; O 2.16 -1.85 -1.82; Hf -1.88 -0.17 2.98"}, "highest_top": {"distance_from_the_lowest_site_Å": 8.6, "film's_bonds_changed_since_then": {"broken": {"Hf–O": 22}, "made": {"Hf–O": 26}}, "neighbours_Å": "O 1.83, O 1.98, O 2.06, O 2.15", "guest's_Bader_charge_e": 2.55, "cell's_moment_μB": 0, "lowest_empty_level": {"over_the_film's_valence_edge_eV": 3.21, "share_on_the_guest": 0.49}, "film's_strain_energy_eV": 11.99, "atoms_within_3.6_Å_of_the_guest_xyz": "O 0.65 -1.38 -1.01; O -1.40 0.84 -1.11; O 1.64 1.08 0.63; O -0.74 1.21 1.62; O 1.96 0.64 -2.27; Hf -1.53 2.71 -0.02; Hf 0.99 0.95 2.98; Hf 0.97 -1.07 -3.06; O 0.07 -3.21 1.24; Hf 3.18 1.35 -0.81; O -0.02 -0.85 3.46"}, "hops": [{"neighbours_at_the_top_Å": "O 1.91, O 1.97, O 2.04, O 2.21, O 2.73, O 2.87", "neighbours_there_Å": "O 2.05, O 2.08, O 2.09, O 2.23, O 2.23, O 2.37, O 2.89, O 2.97", "guest_moves_Å": 4.7, "film's_largest_move_Å": 1.7, "lesser_sites_passed": 4}, {"top_is": "the highest point of a pull or a band, as no saddle converged", "neighbours_at_the_top_Å": "O 1.93, O 1.97, O 2.07, O 2.19, O 2.62, O 2.62, O 2.67", "neighbours_there_Å": "O 2.03, O 2.06, O 2.08, O 2.19, O 2.41, O 2.53, O 2.56", "guest_moves_Å": 0.4, "film's_largest_move_Å": 2.3, "lesser_sites_passed": 1}, {"neighbours_at_the_top_Å": "O 1.83, O 1.98, O 2.06, O 2.15", "neighbours_there_Å": "O 1.94, O 2.06, O 2.07, O 2.18, O 2.18", "guest_moves_Å": 4.8, "film's_largest_move_Å": 2.1, "lesser_sites_passed": 2}, {"neighbours_at_the_top_Å": "O 1.82, O 2.05, O 2.13, O 2.17, O 2.43", "neighbours_there_Å": "O 1.86, O 2.07, O 2.08, O 2.16, O 2.37, O 2.99", "guest_moves_Å": 0.7, "film's_largest_move_Å": 1.6}, {"neighbours_at_the_top_Å": "O 1.87, O 1.98, O 2.12, O 2.34, O 2.48, O 2.95", "neighbours_there_Å": "O 1.91, O 2.11, O 2.12, O 2.22, O 2.49, O 2.95", "guest_moves_Å": 1.4, "film's_largest_move_Å": 1.5, "lesser_sites_passed": 2}, {"neighbours_at_the_top_Å": "O 1.99, O 2.01, O 2.07, O 2.13, O 2.17, O 2.64", "neighbours_there_Å": "O 1.98, O 1.99, O 2.08, O 2.13, O 2.19, O 2.48", "guest_moves_Å": 2.5, "film's_largest_move_Å": 1.2, "lesser_sites_passed": 1}], "film's_bonds_changed_at_the_end": {"broken": {"Hf–O": 29}, "made": {"Hf–O": 30}}, "lasting_change_in_the_film_eV": -0.4}}, "cell 4": {"search": "11 paths that a learned potential proposed, 504 pulls and 22 bands met 362 sites and 74 converged saddles, in 29,716 force calls, of which the last 4,749 gained little or nothing. It had gone on from a lower site that was found after it first ended.", "barrier_eV": {"r²SCAN": 4.92, "r²SCAN+rVV10": 4.95, "PBEsol": 4.43, "HSE06": 4.7, "DD-PBE0": 4.77}, "r²SCAN": {"lowest_site": {"film's_bonds_changed": {"broken": {"Hf–O": 12}, "made": {"Hf–O": 14}}, "neighbours_Å": "O 2.01, O 2.08, O 2.10, O 2.17, O 2.22, O 2.22", "guest's_Bader_charge_e": 2.68, "cell's_moment_μB": 0, "film's_strain_energy_eV": 7.99, "atoms_within_3.6_Å_of_the_guest_xyz": "O -1.87 -0.15 -0.73; O -0.01 2.06 -0.29; O 0.84 0.06 -1.92; O 1.02 -1.90 -0.26; O -0.97 -1.46 1.35; O 0.64 0.64 2.03; Hf 0.89 2.27 -2.15; Hf -3.03 -0.96 0.81; Hf -0.43 -3.25 0.54; O -2.36 0.17 2.43; Hf -0.64 -0.61 3.30; O -1.09 -2.92 -1.49; O 2.73 1.85 -1.33; Hf 0.53 -2.35 -2.66"}, "highest_top": {"distance_from_the_lowest_site_Å": 6.0, "film's_bonds_changed_since_then": {"broken": {"Hf–O": 26}, "made": {"Hf–O": 22}}, "neighbours_Å": "O 1.96, O 2.00, O 2.01, O 2.03, O 2.22, O 2.38", "guest's_Bader_charge_e": 2.6, "cell's_moment_μB": 0, "film's_strain_energy_eV": 11.12}, "hops": [{"top_eV": 1.49, "neighbours_at_the_top_Å": "O 1.97, O 1.99, O 2.15, O 2.17, O 2.21, O 2.66, O 2.91", "next_site_eV": 0.13, "neighbours_there_Å": "O 1.97, O 2.02, O 2.10, O 2.19, O 2.26, O 2.29", "guest_moves_Å": 0.2, "film's_largest_move_Å": 1.4, "lesser_sites_passed": 4}, {"top_eV": 3.08, "top_is": "the highest point of a pull or a band, as no saddle converged", "neighbours_at_the_top_Å": "O 2.00, O 2.06, O 2.08, O 2.12, O 2.15", "next_site_eV": 2.38, "neighbours_there_Å": "O 2.04, O 2.04, O 2.07, O 2.18, O 2.23, O 2.25", "guest_moves_Å": 2.0, "film's_largest_move_Å": 1.7, "lesser_sites_passed": 7}, {"top_eV": 4.54, "neighbours_at_the_top_Å": "O 1.97, O 2.08, O 2.10, O 2.16, O 2.21, O 2.45", "next_site_eV": 1.88, "neighbours_there_Å": "O 2.04, O 2.11, O 2.16, O 2.17, O 2.19, O 2.28, O 2.42, O 3.01", "guest_moves_Å": 2.8, "film's_largest_move_Å": 3.2, "lesser_sites_passed": 5}, {"top_eV": 4.92, "neighbours_at_the_top_Å": "O 1.96, O 2.00, O 2.01, O 2.03, O 2.22, O 2.38", "next_site_eV": 2.55, "neighbours_there_Å": "O 1.99, O 2.06, O 2.09, O 2.14, O 2.15, O 2.19, O 2.52", "guest_moves_Å": 2.8, "film's_largest_move_Å": 2.9, "lesser_sites_passed": 1}, {"top_eV": 3.95, "neighbours_at_the_top_Å": "O 1.98, O 2.08, O 2.09, O 2.11, O 2.12, O 2.43", "next_site_eV": 1.77, "neighbours_there_Å": "O 1.97, O 2.08, O 2.13, O 2.14, O 2.15, O 2.22", "guest_moves_Å": 2.3, "film's_largest_move_Å": 2.0, "lesser_sites_passed": 2}, {"top_eV": 3.38, "neighbours_at_the_top_Å": "O 1.98, O 2.04, O 2.06, O 2.07, O 2.21", "next_site_eV": 0.56, "neighbours_there_Å": "O 2.04, O 2.09, O 2.12, O 2.13, O 2.15, O 2.24, O 2.64", "guest_moves_Å": 3.0, "film's_largest_move_Å": 0.7}], "film's_bonds_changed_at_the_end": {"broken": {"Hf–O": 26}, "made": {"Hf–O": 21}}, "lasting_change_in_the_film_eV": 1.25}}}, "doubts": ["Some of these results are doubtful; see the notes after them."], "notes_on_the_results": {"doubts": ["In cell 1 the guest leaves the film damaged, so a lower way probably exists, which may be a collective one.", "The highest top in cell 2 is the highest point of a pull or a band, as no saddle converged, so it's rough, and more often too high than too low.", "In cell 4 the guest leaves the film damaged, so a lower way probably exists, which may be a collective one."]}, "run_times": ["further relaxations at one charge, in r²SCAN at the searches' cutoff, in our DFT code, 4 runs (109 atoms): 75 to 95 s each on one H100.", "a stretch of the search for hops, in r²SCAN at the searches' cutoff, in our DFT code, 15 runs (109 atoms): 360 to 1,740 s each on one H100.", "searches for saddles and their ends with a learned potential, and not DFT, 14 runs (109 atoms): 417 to 1,221 s each on one shared H100.", "saddles from proposed paths, in r²SCAN at the searches' cutoff, in our DFT code, 6 runs (109 atoms): 173 to 326 s each on one H100.", "bands that could complete a lower chain, in r²SCAN at the searches' cutoff, in our DFT code, 4 runs (109 atoms): 37 to 59 s each on one H100.", "relaxations of the film with the guest taken out, in r²SCAN at the searches' cutoff, in our DFT code, 7 runs (108 atoms): 213 to 1,021 s each on 4 vCPUs (AMD EPYC 9755).", "single points in r²SCAN, with the search for lower states, in our DFT code, 19 runs (108 to 109 atoms): 146 to 1,466 s each on 8 vCPUs (AMD EPYC 9755).", "single points in r²SCAN, then r²SCAN+rVV10, then PBEsol, with the search for lower states, in our DFT code, 9 runs (109 atoms): 187 to 286 s each on 8 vCPUs (AMD EPYC 9755).", "single points in HSE06, then DD-PBE0, with the search for lower states, in our DFT code, 9 runs (109 atoms): 17 to 22 s each on one H100."]}